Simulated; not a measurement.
{"step": "HfNF* → HfN* + F*", "face": "HfN(100)", "about": "Part of a network of reactions for the thermal atomic layer deposition of HfN on itself. The slab was cut from the crystal at rev-vdW-DF2's lattice (a = 4.529 Å), and is 6.9 Å thick, with its lowest 50% of atoms held and Hf and N outermost. In rev-vdW-DF2 it had the lowest surface energy of 6 endings with the film's own formula, of 6 low-index faces that aren't polar, each in its smallest cell. In rev-vdW-DF2's tests of this slab with Cl, CO and an adatom, a finer k-mesh than the energies' moved an energy of adsorption by up to 0.02 eV (1.1%), a wider cell (where the site was the same) by 0.01 eV (0.6%), and more held layers by 0.07 eV (3.0%), where the percentages are of those energies' mean size. Its low work function can bring the program's warning of density in the vacuum, but 7.5 Å more vacuum moved the energies of NH₃, NH₂ and Br by at most 0.001 eV (0.1% of their binding). Vibrations are taken on a rigid slab, so by the reduced mass the stretch of a bond to one of its N, other than H's, can be a quarter or more too low.", "method": "Plane-wave PAW DFT in our DFT code. rev-vdW-DF2 made the structures and vibrations, from starts that learned potentials proposed, and r²SCAN+rVV10, optB88-vdW and RPBE are single points on those structures. optB88-vdW is close kin to rev-vdW-DF2, so their agreement shows little, and RPBE has no dispersion, so it binds large fragments too weakly. A star marks what is adsorbed. Each fragment is alone in its cell on a clean face, where a film that grows is crowded and rough. Energies are electronic, with no zero-point energy unless they say so. The slab is Hf40N40, with its lowest 40 atoms held, in a cell of 1.03 nm² by 22.5 Å, with a dipole correction. Its k-mesh is 2×2 shifted for structures and 3×3 for energies, which are extrapolated from a Gaussian smearing of 0.2 eV. Each energy had a search for lower electronic states. rev-vdW-DF2's also tested for a magnet, and the other methods have spin only where it found one. Wavenumbers are with the slab held still, so by the reduced mass the stretch of a bond to one of its atoms is too low, by up to about half where that atom is much the lighter. Reactants and products are each at their lowest found, and apart, from runs that aren't among those timed here. Atoms count as bonded within 1.22 times the sum of their covalent radii plus 0.1 Å, and hollows of different stacking aren't told apart.", "search": "The learned potential PET-MAD began 18 scans and 40 guesses with the bonds half made, and refined the lowest, which it also tried at 24 other places. Another learned potential climbed from 32 copies of the lowest tops. DFT tried 2 of the lowest paths, and a lower one may exist. Moves between sites and conformers are taken to be faster than the step. One calculator jumped between all these structures, which is the likely cause of any warning on its trajectory's energy.", "known_errors": ["Against 15 barriers of small molecules on Ru, Rh, Ir and NiAl, derived from measurements (three are those of functionals that match molecular beams, one of them RPBE), the mean absolute error was 0.41 eV (46% of the mean size) in rev-vdW-DF2, 0.50 (55%) in r²SCAN+rVV10, 0.35 (39%) in optB88-vdW and 0.16 (18%) in RPBE. On average rev-vdW-DF2 put the 7 from the gas 0.56 eV (77%) too low, the 5 splittings on the surface 0.29 eV (31%) too low and the 3 recombinations 0.28 eV (22%) too high. In rev-vdW-DF2, 29 differences between them of over 0.2 eV (0.87 on average) were 58% off, and 86% had the right sign. So rev-vdW-DF2 missed our pass mark (0.2 eV and 25%, with differences under 50% off and 85% right in sign). RPBE met it. Trends between faces are barely tested. No measured case had a halogen, a precursor or a large ligand, or was on Mo or a silicide.", "In all 26 whole reactions that were checked against tabulated enthalpies (of metal halides, carbonyls and RuO₄), all four methods put the way from the gaseous precursor to the film too far uphill, by a mean 1.6 to 1.9 eV a molecule (47% to 57% of the mean size). Their spread doesn't show this error, and how it's shared among the steps is unknown.", "A random 162 steps were searched again on PET-MAD alone, about three times as hard and from another seed. In rev-vdW-DF2 its top was over 0.1 eV lower (about 14% of a typical barrier) in 24, and that much higher in 11. Only 10 of the lower ones were converged saddles that lead to the products, and those were at most 0.5 eV lower.", "As a test of the program alone, VASP made r²SCAN+rVV10 single points on the same structures for 1099 steps of smaller fragments without spin. Its barriers differed from our DFT code's by a mean 0.004 eV (0.6% of their mean size), and by at most 0.03."], "outcome": "The top is a saddle that was converged on DFT's forces, with a negative curvature along its mode. DFT relaxations from its two sides gave the structures before and after it. Those could stop at 0.05 eV/Å, so either may be a shelf and no true minimum.", "top_above_the_reactants_eV": {"rev-vdW-DF2": 1.11, "r²SCAN+rVV10": 1.2, "optB88-vdW": 1.1, "RPBE": 1.11, "range": "0.10 eV, 9% of their mean size (0.10 eV without RPBE)"}, "reaction_energy_eV": {"rev-vdW-DF2": 0.4, "r²SCAN+rVV10": 0.47, "optB88-vdW": 0.39, "RPBE": 0.26, "range": "0.21 eV, 55% of their mean size (0.08 eV without RPBE)", "signs": "agree"}, "rates": {"about": "By transition-state theory, at kT/h over the highest in free energy of the top and the two sides, with no tunnelling, diffusion or count of equivalent paths. Where two fragments meet, a constant is per site, and is to be multiplied by both coverages. The adsorbate's atoms vibrate harmonically on a rigid slab, with imaginary modes and those under 50 cm⁻¹ raised to that, which understates the entropy of what is loosely bound.", "°C": [200, 300, 400], "forward": {"rev-vdW-DF2_zero_point_change_to_the_top_eV": -0.01, "rev-vdW-DF2_prefactor_over_the_top_at_300_°C_per_s": "3.8e+12", "log10_rate_constant_per_s": {"rev-vdW-DF2": [0.9, 3.0, 4.4], "r²SCAN+rVV10": [-0.1, 2.1, 3.7], "optB88-vdW": [1.0, 3.0, 4.5], "RPBE": [0.9, 2.9, 4.4], "range": [1.1, 0.9, 0.8], "range_without_RPBE": [1.1, 0.9, 0.8]}}, "backward": {"rev-vdW-DF2_zero_point_change_to_the_top_eV": -0.01, "rev-vdW-DF2_prefactor_over_the_top_at_300_°C_per_s": "2.2e+12", "log10_rate_constant_per_s": {"rev-vdW-DF2": [4.9, 6.2, 7.1], "r²SCAN+rVV10": [4.6, 5.9, 6.9], "optB88-vdW": [4.8, 6.2, 7.1], "RPBE": [3.3, 4.9, 6.0], "range": [1.6, 1.3, 1.1], "range_without_RPBE": [0.3, 0.3, 0.2]}}}, "in_rev-vdW-DF2": {"apart": {"HfNF*": "Hf to 4 Hf and 1 N; F to 1 Hf; N to 1 Hf", "HfN*": "Hf to 4 Hf and 1 N; N to 1 Hf", "F*": "F to 1 Hf"}, "along_the_path": {"before": {"eV_against_the_top_on_the_structures_mesh": -1.07, "parting_Hf1–F2_Å": 2.2, "bonded": "Hf to 4 Hf and 1 N; F to 1 Hf; N to 1 Hf"}, "top": {"eV_against_the_top_on_the_structures_mesh": 0.0, "parting_Hf1–F2_Å": 3.52, "bonded": "Hf to 4 Hf and 1 N; F to 2 Hf; N to 1 Hf"}, "after": {"eV_against_the_top_on_the_structures_mesh": -0.52, "parting_Hf1–F2_Å": 4.95, "bonded": "Hf to 4 Hf and 1 N; F to 1 Hf; N to 1 Hf"}}, "at_the_top": {"bonds_to_the_slab_Å": {"Hf1–N(s)": [2.12], "Hf1–Hf(s)": [2.99, 3.15, 3.21, 3.24], "F2–Hf(s)": [2.18, 2.44], "N3–Hf(s)": [2.0]}, "own_bonds_Å": {"Hf1–N3": 1.87}, "bader_charge_e": -1.18, "bader_charges_e": {"Hf1": 1.02, "F2": -0.8, "N3": -1.41}, "work_function_eV": {"clean": 2.87, "with_it": 3.56}, "d_band_centre_of_the_bonded_atoms_when_clean_eV": 1.44, "largest_move_of_a_slab_atom_Å": 0.34, "wavenumbers_cm-1": "97i 63 100 153 176 233 347 594 766", "structure_Å": "Hf1 0.00 0.00 2.12; F2 0.67 3.43 1.73; N3 -0.76 -1.70 2.14; Hf(s) 1.14 2.18 0.02; Hf(s) 2.18 -0.96 -0.03; Hf(s) -2.00 1.09 -0.06; Hf(s) -0.94 -2.08 0.19; N(s) 0.09 0.06 0.01; Hf(s) 0.13 5.02 -0.04"}}, "run_times": ["a search for a fragment's poses with the learned potential PET-MAD (83 atoms): 283 s on 16 vCPUs (Intel Xeon).", "a search for a step's saddles with the learned potential PET-MAD (83 atoms): 965 s on 16 vCPUs (Intel Xeon).", "rev-vdW-DF2 search for a saddle and its ends in our DFT code, with the learned potential PET-MAD choosing the steps (83 atoms): 786 s on 16 vCPUs (AMD EPYC).", "rev-vdW-DF2 relaxation of a slab in our DFT code (80 atoms): 41 s on 16 vCPUs (AMD EPYC).", "rev-vdW-DF2 single point on a slab in our DFT code, with a search for lower electronic states, 3 runs (80 to 83 atoms): 29 to 457 s each on 16 vCPUs (AMD EPYC).", "r²SCAN+rVV10 single point on a slab in our DFT code, with a search for lower electronic states, 2 runs (80 to 83 atoms): 211 to 399 s each on 16 vCPUs (Intel Xeon).", "optB88-vdW single point on a slab in our DFT code, with a search for lower electronic states, 2 runs (80 to 83 atoms): 64 to 164 s each on 16 vCPUs (AMD EPYC, Intel Xeon).", "RPBE single point on a slab in our DFT code, with a search for lower electronic states, 2 runs (80 to 83 atoms): 51 to 86 s each on 16 vCPUs (AMD EPYC, Intel Xeon).", "searches for saddles and their ends with a learned potential, and not DFT (83 atoms): 21 s on one shared H100.", "rev-vdW-DF2 force constants of an adsorbate by finite differences in our DFT code (83 atoms): 572 s on 16 vCPUs (Intel Xeon)."]}